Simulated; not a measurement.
{"formula": "C35H30BrFN4O4", "space_group": "P1", "property": "Bader charges", "method": {"name": "r²SCAN+rVV10, with Bader's analysis of the density", "program": "our DFT code", "known_error": "In our tests on over 100 crystals, our DFT code's and VASP's mean charges of an element differed by 0.01 e in the median, and by about 0.3 e at most, in perchlorates, where our DFT code's match a calculation with all the electrons."}, "notes": ["Sites are numbered by element in the order of the structure's list, and are given only where an element's atoms differ by 0.05 e or more.", "A Bader charge is not an oxidation state: in a salt it's usually smaller, and in an alloy it also counts how the atoms share the space.", "Our own script averages the atoms' charges, and gives any maximum of the density on a bond between two like atoms of a non-metal or metalloid to those atoms.", "The remaining notes are on the crystal's structure and ground state.", "In a crystal of molecules, the gap in r²SCAN+rVV10 was typically 35 to 45% narrower than by G₀W₀ in our tests."], "caution": "The crystal's structure or ground state is in some doubt; see the notes after the results.", "values": {"mean_charges_e": {"C": 0.22, "H": 0.07, "O": -1.21, "N": -1.06, "Br": -0.08, "F": -0.66}, "charges_of_unlike_sites_e": {"C1": -0.04, "C2": -0.12, "C3": -0.04, "C4": -0.02, "C5": -0.02, "C6": 0.01, "C7": -0.03, "C8": 0.02, "C9": 0.63, "C10": 0.55, "C11": -0.02, "C12": -0.02, "C13": 1.55, "C14": 0.01, "C15": -0.02, "C16": 0.43, "C17": 0.34, "C18": -0.02, "C19": 0.35, "C20": 2.16, "C21": 1.52, "C22": -0.02, "C23": -0.03, "C24": -0.01, "C25": -0.01, "C26": 0.44, "C27": -0.03, "C28": 0.37, "C29": -0.04, "C30": -0.05, "C31": -0.02, "C32": -0.05, "C33": -0.04, "C34": 0.02, "C35": -0.01, "H1": 0.06, "H2": 0.05, "H3": 0.06, "H4": 0.07, "H5": 0.07, "H6": 0.09, "H7": 0.49, "H8": 0.08, "H9": 0.08, "H10": 0.08, "H11": 0.02, "H12": 0.02, "H13": 0.03, "H14": 0.06, "H15": 0.09, "H16": 0.02, "H17": 0.08, "H18": 0.03, "H19": 0.02, "H20": 0.11, "H21": 0.07, "H22": 0.04, "H23": 0.03, "H24": 0.1, "H25": 0.01, "H26": 0.02, "H27": 0.05, "H28": 0.03, "H29": 0.08, "H30": 0.07, "O1": -1.2, "O2": -1.15, "O3": -1.27, "O4": -1.23, "N1": -0.74, "N2": -0.95, "N3": -1.25, "N4": -1.32}, "mean_basin_volumes_Å3": {"C": 9.8, "H": 6.6, "O": 17.3, "N": 12.4, "Br": 35.6, "F": 14.5}}, "structure": {"cell": {"a": 8.289, "b": 9.558, "c": 11.259, "alpha": 109.7, "beta": 95, "gamma": 111.38}, "sites": [["C", "1a", 0, 0, 0], ["C", "1a", -0.016, 0.4715, 0.4746], ["C", "1a", 0.0072, 0.9641, 0.1097], ["C", "1a", 0.0265, 0.4666, 0.8912], ["C", "1a", 0.0682, 0.3314, 0.8544], ["C", "1a", 0.1157, 0.2533, 0.5004], ["C", "1a", 0.138, 0.6116, 0.8839], ["C", "1a", 0.1351, 0.4706, 0.4301], ["C", "1a", 0.1826, 0.1367, 0.5129], ["C", "1a", 0.1859, 0.084, 0.6253], ["C", "1a", 0.1996, 0.3599, 0.4422], ["C", "1a", 0.2215, 0.3445, 0.8106], ["C", "1a", 0.2693, -0.0404, 0.5783], ["C", "1a", 0.2946, 0.6269, 0.8414], ["C", "1a", 0.2984, 0.7535, 0.2628], ["C", "1a", 0.2976, 0.2209, 0.7604], ["C", "1a", 0.3335, 0.4916, 0.8056], ["C", "1a", 0.3812, 0.6592, 0.196], ["C", "1a", 0.3873, 0.8717, 0.3875], ["C", "1a", 0.4416, 0.2186, 0.9568], ["C", "1a", 0.4783, 0.3264, 0.7388], ["C", "1a", 0.5171, 0.2448, 0.2317], ["C", "1a", 0.551, 0.685, 0.253], ["C", "1a", 0.5573, 0.8994, 0.4452], ["C", "1a", 0.5892, 0.0081, 0.1247], ["C", "1a", 0.5928, 0.1671, 0.123], ["C", "1a", 0.6397, 0.8066, 0.3766], ["C", "1a", 0.6285, 0.6087, 0.7494], ["C", "1a", 0.7576, 0.7334, 0.8777], ["C", "1a", 0.7653, 0.6978, 0.9876], ["C", "1a", 0.7787, 0.2791, 0.1233], ["C", "1a", 0.8761, 0.8853, 0.8845], ["C", "1a", 0.8902, 0.8128, 0.1027], ["C", "1a", 0.8986, 0.3676, 0.5328], ["C", "1a", 0.9663, 0.2598, 0.5465], ["H", "1a", -0.0192, 0.2176, 0.8585], ["H", "1a", 0.091, 0.1178, 0.0045], ["H", "1a", 0.102, 0.0532, 0.2005], ["H", "1a", 0.1039, 0.7156, 0.9127], ["H", "1a", 0.1663, 0.7352, 0.2195], ["H", "1a", 0.2013, 0.5548, 0.3871], ["H", "1a", 0.2914, 0.0168, 0.7954], ["H", "1a", 0.3176, 0.3575, 0.4086], ["H", "1a", 0.314, 0.5654, 0.0991], ["H", "1a", 0.3814, 0.7409, 0.8374], ["H", "1a", 0.3833, 0.1576, 0.2231], ["H", "1a", 0.4529, 0.9231, 0.1131], ["H", "1a", 0.5136, 0.3571, 0.2305], ["H", "1a", 0.5735, 0.668, 0.6998], ["H", "1a", 0.6124, 0.6094, 0.1997], ["H", "1a", 0.5996, 0.2734, 0.325], ["H", "1a", 0.6211, 0.9927, 0.5426], ["H", "1a", 0.643, -0.0489, 0.0467], ["H", "1a", 0.6698, 0.0318, 0.2172], ["H", "1a", 0.6733, 0.581, 0.9841], ["H", "1a", 0.6989, 0.5515, 0.6858], ["H", "1a", 0.7743, 0.8315, 0.4201], ["H", "1a", 0.7894, 0.3998, 0.134], ["H", "1a", 0.7815, 0.3689, 0.568], ["H", "1a", 0.8131, 0.2232, 0.0332], ["H", "1a", 0.8748, 0.2921, 0.2035], ["H", "1a", 0.8717, 0.9132, 0.7987], ["H", "1a", 0.8946, 0.7847, 0.1883], ["H", "1a", 0.9012, 0.1796, 0.5927], ["H", "1a", 0.9057, 0.4579, 0.9241], ["O", "1a", 0.2956, 0.8758, 0.6316], ["O", "1a", 0.4679, 0.1107, -0.0028], ["O", "1a", 0.5137, 0.3676, 0.0117], ["O", "1a", 0.5906, 0.2787, 0.7038], ["N", "1a", 0.2517, 0.067, 0.4255], ["N", "1a", 0.3044, -0.0365, 0.4635], ["N", "1a", 0.3161, 0.1366, 0.8419], ["N", "1a", 0.4816, 0.477, 0.7605], ["Br", "1a", 0.8865, 0.6152, 0.4537], ["F", "1a", 0.0153, 0.0021, 0.6382]], "relaxed_in": "r²SCAN+rVV10", "starting_structure": "a measured one from the Crystallography Open Database"}, "ground_state": {"method": "r²SCAN+rVV10", "program": "our DFT code", "energy_above_hull_meV_per_atom": 239, "magnetic_order": "none"}, "notes_on_the_results": {"notes": ["The basins leave out 6% of the cell, where the density is under 0.001 electrons per bohr³.", "The remaining notes are on the crystal's structure and ground state.", "The crystal's relaxation moved far from the starting structure.", "Its volume ends 8% smaller than in the measured structure from which it began. The calculation leaves out thermal and zero-point expansion."]}, "run_times": {"this_property": ["Our DFT code, r²SCAN+rVV10 single point with Bader charges (75 atoms, 60 k-points): 2.2 min on 16 vCPUs (Intel Xeon)."]}}